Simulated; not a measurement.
{"property": "cleavage", "host": "ZrB2", "host_structure": "AlB2-type", "plane": "(0 0 0 1)", "series": ["The cleavage of AlB2-type ZrB2", "The cleavage of AlB2-type crystals on (0 0 0 1)"], "definition": "The work of separation is the energy to part the crystal at a cut, per unit area, and so is the sum of the two new faces' energies. The rigid one moves the two sides apart with no atom relaxed, and the traction is its slope with the opening. The cut is the one with the lowest relaxed work that was found in the plane's own cell, and the lowest work also counts any wider cell that was searched. Griffith's toughness is the stress intensity at which a sharp mode-I crack on this plane releases the lowest work, by anisotropic elasticity in plane strain. It is given as a range over the directions of the crack's front. It leaves out lattice trapping and plastic flow, so a ductile metal's real toughness is far higher. The z axis is the plane's normal, so a slab's upper face is (0 0 0 1).", "method": "r²SCAN in VASP 6.6.1 (a patched build), on 15 atoms that are 17.8 Å thick, in a cell of 3.17 × 3.17 Å at 60°, with about 12.5 Å of vacuum once they're apart. The learned potential PET-MAD ranked 2 cuts of the plane's own cell, and searched the lowest for other forms, in 60 relaxations from shakes and bursts of heat. It searched 1 doubled cell and the 2×2 one likewise, for reconstructions and stepped cuts, in 976 more. r²SCAN then relaxed the starts that are listed, and every value and structure here is DFT's. No atom was added or removed, and a reconstruction of a longer period would be missed. Proposed forms in which a layer peels off were left out, since in a metastable crystal they begin another phase. So were clean faces on which the search's heat or hard shakes had put an atom on another element's site, or sunk one metal below another, which takes diffusion. The slab's middle, with 3 of its atoms, was held as in the crystal. The rest was relaxed on 81 k-points, and the energy is on 225 k-points, with Methfessel–Paxton smearing of 0.2 eV and, where its faces differ, a dipole correction. A relaxation had that only if the slab has a gap and its two vacuum levels differ by over 1 eV. The closed cell has the same points in the plane, and its cut was opened by lengthening its third vector, with fewer points along that as it opens, which can move the curve's tail by up to 3% of the work. All values are from plane waves to 600 eV and the PAW datasets Zr_sv_GW and B_GW. Stresses were corrected for the basis's Pulay stress. Moments, parallel on each face, were tried on any d elements among the atoms that lose bonds. A magnetic state is given if it's over 4 meV lower, so where moments are just setting in, a traction can be too high by a few per cent of the peak. PBEsol, RPBE and r²SCAN+rVV10 repeated the key energies, and the traction at r²SCAN's peak, as single points on its structures, strained to their own lattices, but for r²SCAN+rVV10, which is on r²SCAN's. The other functionals had the starting moments of r²SCAN's magnetic states, and tried no others. Bader's charges are from critic2. Neighbours are listed out to 2.23 Å, or to 1.22 times the nearest one's distance if that is more, and gaps are those on the k-mesh. There is no spin–orbit coupling, zero-point motion or temperature.", "known_errors": "The main method missed its check against published measurements, most of them taken from abstracts or at second hand: Griffith's toughness was off by 64% (1.3 MPa√m) at the median of 12 measured planes of metallic crystals, and too low in 9, as plastic flow adds to the real one, and the order was right in 60% of the pairs whose measurements differ by over 30%. The plane of lowest toughness was one that is seen to cleave most readily in 36 of 47 crystals. In a sample of planes, a finer k-mesh or a thicker slab moved the work by under 1%, but by 3% where a face reconstructs deeply. Single points in a second code, our DFT code, on the same structures gave most works within 2%, and all within about 4%. With dispersion a slab still attracts its images: twice the vacuum raised such functionals' works by up to 0.013 J/m², which is 3% of a layered crystal's. A harder search of the wider cells was then added wherever a wider form competes, except in metallic elements, but such a plane may have a still lower one. The traction is that of the cut of the lowest rigid work, and on the learned potential another cut's peak is over 10% lower in 4% of planes.", "doubts": ["Some of these results are doubtful; see the notes after them."], "rigid_work_of_separation_J_per_m2": {"r2SCAN": 8.25, "PBEsol": 8.59, "RPBE": 7.53, "r2SCAN+rVV10": 8.76}, "relaxed_work_of_separation_J_per_m2": {"r2SCAN": 8.01, "PBEsol": 8.38, "RPBE": 7.35, "r2SCAN+rVV10": 8.55}, "agreement_on_the_lowest_work": "The methods span 1.2 J/m², or 15% of their mean size.", "peak_traction_GPa": {"r2SCAN": 48.3, "PBEsol": 49.6, "RPBE": 44.2, "r2SCAN+rVV10": 49.4}, "agreement_on_the_traction": "The methods span 5.4 GPa, or 11% of their mean size.", "opening_at_the_peak_r2SCAN_ang": 0.69, "Griffith_toughness_r2SCAN_MPa_sqrt_m": [1.97, 1.97], "stiffness_along_the_normal_r2SCAN_GPa": 441, "cut": {"bonds_broken_in_the_cell": "6 Zr–B of 2.55 Å", "outermost_atoms": "1 Zr on the upper face and 2 B on the lower", "gap_between_its_atomic_planes_ang": 1.78, "bonds_broken_per_nm2": 69.0, "rigid_work_per_broken_bond_r2SCAN_eV": 0.75}, "perfect_crystal_r2SCAN": {"space_group": "P6/mmm (191)", "conventional_cell_to_which_the_indices_refer": {"a_ang": 3.168, "c_ang": 3.551, "gamma": 120.0}, "atoms": [{"element": "B", "neighbours_ang": "3 B at 1.829", "bader_charge_e": -0.81}, {"element": "Zr", "neighbours_ang": "12 B at 2.549", "bader_charge_e": 1.62}]}, "rigid_opening_r2SCAN": {"columns": ["opening_ang", "energy_J_per_m2", "traction_GPa", "largest_moment_muB"], "rows": ["0 | 0.0 | 0.07 | –", "0.15 | 0.183 | 22.8 | –", "0.3 | 0.639 | 36.8 | –", "0.45 | 1.24 | 44.5 | –", "0.6 | 1.936 | 47.8 | –", "0.69 | 2.369 | 48.3 | –", "0.8 | 2.897 | 47.7 | –", "1.05 | 4.042 | 43.4 | –", "1.4 | 5.408 | 34.8 | –", "1.9 | 6.814 | 20.8 | 0.15", "2.6 | 7.694 | 6.8 | 0.36", "3.6 | 8.054 | 1.53 | 0.39", "apart | 8.252 | – | 0.37"]}, "starts_on_the_coarser_mesh_r2SCAN": [{"start": "the rigid cut", "work_J_per_m2": 8.12}, {"start": "a trial of moments", "work_J_per_m2": 8.01, "ended": "as the one given"}, {"start": "a shake of the best", "work_J_per_m2": 8.01}], "relaxed_slab_r2SCAN": {"work_function_eV": {"upper_face": 3.57, "lower_face": 5.93}, "moment_muB_per_cell": 0.78, "outermost_atoms_of_the_upper_face": [{"element": "Zr", "depth_ang": 0.0, "moved_outwards_ang": -0.07, "moved_sideways_ang": 0.0, "neighbours_ang": "6 B at 2.490", "bader_charge_e": 0.93, "moment_muB": 0.36}, {"element": "B", "depth_ang": 1.69, "moved_outwards_ang": 0.01, "moved_sideways_ang": 0.0, "neighbours_ang": "3 B at 1.829", "bader_charge_e": -0.87, "moment_muB": 0.0}], "outermost_atoms_of_the_lower_face": [{"element": "B", "depth_ang": 0.0, "moved_outwards_ang": -0.1, "moved_sideways_ang": 0.0, "neighbours_ang": "3 B at 1.829", "bader_charge_e": -0.45, "moment_muB": -0.06}, {"element": "Zr", "depth_ang": 1.64, "moved_outwards_ang": 0.03, "moved_sideways_ang": 0.0, "neighbours_ang": "6 B at 2.460, 6 B at 2.573", "bader_charge_e": 1.68, "moment_muB": -0.03}], "structure": {"cell_ang": [[3.168, 0.0, 0.0], [1.584, 2.743, 0.0], [0.0, 0.0, 28.5]], "atoms_ang": ["B -1.584 -0.914 6.349", "B -1.584 0.914 6.349", "Zr 0.000 0.000 7.994", "B -1.584 -0.914 9.804", "B -1.584 0.914 9.804", "Zr 0.000 0.000 11.584", "B -1.584 -0.914 13.353", "B -1.584 0.914 13.353", "Zr 0.000 0.000 15.129", "B -1.584 -0.914 16.910", "B -1.584 0.914 16.910", "Zr 0.000 0.000 18.691", "B -1.584 -0.914 20.472", "B -1.584 0.914 20.472", "Zr 0.000 0.000 22.161"]}}, "notes_on_the_results": {"doubts": ["From either of two starts, a single point for PBEsol's value kept under half the moments of the state that it repeats, so it may be another magnetic state's.", "r²SCAN gave the host's atoms at the faces moments of up to 0.37 μB, though the crystal isn't a magnet. It tends to overstate metals' magnetism."]}, "run_times": ["r²SCAN relaxation of the crystal, in VASP (3 atoms): 232 s on 16 vCPUs (AMD EPYC).", "a search of cuts and their faces on the learned potential PET-MAD (15 atoms): 169 s on 16 vCPUs (AMD EPYC).", "r²SCAN relaxation of a slab, in VASP, 2 runs (15 atoms): 250 to 368 s each on 16 vCPUs (AMD EPYC).", "r²SCAN relaxation of a slab, from a shake, in VASP (15 atoms): 2,165 s on 16 vCPUs (AMD EPYC).", "r²SCAN single point of the closed cell, in VASP (15 atoms): 163 s on 16 vCPUs (AMD EPYC).", "r²SCAN single point of a slab, in VASP, 2 runs (15 atoms): 671 to 706 s each on 16 vCPUs (AMD EPYC).", "r²SCAN single point of a partly opened cut, in VASP, 11 runs (15 atoms): 145 to 645 s each on 16 vCPUs (AMD EPYC).", "PBEsol relaxation of the crystal, in VASP (3 atoms): 47 s on 16 vCPUs (AMD EPYC).", "PBEsol single point of the closed cell, in VASP (15 atoms): 54 s on 16 vCPUs (AMD EPYC).", "PBEsol single point of a slab, in VASP, 4 runs (15 atoms): 232 to 2,268 s each on 16 vCPUs (AMD EPYC, Intel Xeon).", "PBEsol single point of a partly opened cut, in VASP (15 atoms): 71 s on 16 vCPUs (AMD EPYC).", "RPBE relaxation of the crystal, in VASP (3 atoms): 37 s on 16 vCPUs (AMD EPYC).", "RPBE single point of the closed cell, in VASP (15 atoms): 58 s on 16 vCPUs (AMD EPYC).", "RPBE single point of a slab, in VASP, 2 runs (15 atoms): 230 to 267 s each on 16 vCPUs (AMD EPYC, Intel Xeon).", "RPBE single point of a partly opened cut, in VASP (15 atoms): 94 s on 16 vCPUs (AMD EPYC).", "r²SCAN+rVV10 single point of the closed cell, in VASP (15 atoms): 224 s on 16 vCPUs (AMD EPYC).", "r²SCAN+rVV10 single point of a slab, in VASP, 2 runs (15 atoms): 631 to 835 s each on 16 vCPUs (AMD EPYC).", "r²SCAN+rVV10 single point of a partly opened cut, in VASP (15 atoms): 186 s on 16 vCPUs (AMD EPYC).", "a search of faces in a wider cell on the learned potential PET-MAD, 4 runs (30 to 60 atoms): 334 to 2,176 s each on 16 vCPUs (AMD EPYC, Intel Xeon).", "r²SCAN phonons and stiffness of the unstrained crystal, in VASP (24 atoms): 860 s on 32 vCPUs (AMD EPYC)."]}